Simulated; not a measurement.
{"formula": "Na4MnN3", "space_group": "C2/c", "property": "refractive index and optical absorption", "method": {"name": "r²SCAN by independent particles, moved to HSE06's gap, without excitons, local fields, phonons or spin–orbit coupling", "program": "dft", "known_error": "In our tests on 54 crystals with direct gaps over 1.2 eV, it missed the refractive index measured below the gap by 3% on average, while Abbe numbers were about a quarter too high, and absorption near the edge was often only half the measured."}, "notes": ["The onsets share the error of HSE06's gap. In our tests on eight compounds of Cr, Fe, Co or Ni without moments, HSE06's gap was always wider than the measured one, by 0.5 to 2.3 eV, about as much as it lay above plain r²SCAN's.", "Coordinates of k are in the reciprocal axes of the conventional cell.", "The remaining notes are on the crystal's structure and ground state.", "The gap in r²SCAN is typically 20 to 30% too narrow, by our tests."], "structure": {"cell": {"a": 10.244, "b": 6.154, "c": 8.563, "beta": 117.35}, "sites": [["Na", "8f", 0.0907, 0.1794, 0.4621], ["Na", "8f", 0.2276, 0.3576, 0.1345], ["Mn", "4e", 0, 0.6178, 0.25], ["N", "4e", 0, 0.8873, 0.25], ["N", "8f", 0.16, 0.487, 0.3435]], "relaxed_in": "r²SCAN", "starting_structure": "a guess, made by putting other elements into another crystal's structure, and relaxing or resizing it with learned potentials"}, "values": {"refractive_index_at_long_wavelengths": 2.02, "electronic_permittivity": 4.08, "refractive_index_at_589_nm": 2.11, "refractive_index_at_589_nm_by_polarisation": {"along c": 1.83, "along b": 2.22, "perpendicular to the bc plane": 2.26}, "birefringence_at_long_wavelengths": 0.372, "birefringence_at_589_nm": 0.43, "abbe_number": 14, "onset_of_direct_absorption_at_1_per_μm_eV": 3.01, "onset_above_band_gap_eV": 0.02, "onset_of_direct_absorption_at_10_per_μm_eV": 4.51, "direct_absorption_at_589_nm_per_μm": 0, "efficiency_of_an_ideal_solar_cell_0.5_μm_thick_by_direct_absorption_percent": 4.0}, "ground_state": {"method": "r²SCAN", "program": "dft", "energy_above_hull_meV_per_atom": 0, "magnetic_order": "none"}, "notes_on_the_results": {"notes": ["Every transition is moved up by 1.27 eV, which makes the least direct gap 3.00 eV, as in HSE06. That is also its band gap.", "The transition across r²SCAN's least direct gap, at a point near k = (0.16, 0.17, 0.02), is forbidden or nearly so: its Kane energy 2|p|²/m is under 0.01 eV. The first transition at that point whose mean Kane energy is 1 eV or more lies 2.65 eV higher.", "Some polarisation reaches 1 per μm at 3.00 eV, and at 3.22 eV all of them do, a spread of 0.22 eV. The first polarisation lies at 5° from a and the last along b, 90° apart.", "Up to 10 eV, the mean ε₂, smoothed by 0.1 eV, has peaks of 0.98 at 3.7 eV, 12 at 6.1 eV and 4.1 at 8.0 eV.", "Sunlight (AM1.5G) offers 1.9 mA/cm² above the band gap of 3.00 eV, of which a film 500 nm thick on a mirror, with no reflection at its front, absorbs 1.6. With only the radiative loss of a perfect absorber with that gap, a film's efficiency would be 4.0%.", "The remaining notes are on the crystal's structure and ground state.", "The crystal's relaxation began in space group Cc with 16 atoms in the primitive cell, and ended within 0.03 Å of the higher symmetry of space group C2/c."]}, "run_times": {"this_property": ["HSE06 single point with band energies (16 atoms, 48 k-points, bands at 7 k-points): 30 s on 16 vCPUs (AMD EPYC).", "r²SCAN single point with independent-particle optics (16 atoms, 75 k-points, 127 bands, k·p interpolation between the k-points): 1.8 min on 4 vCPUs (Intel Xeon).", "r²SCAN single point with independent-particle optics (16 atoms, 75 k-points, 1 k-point for the optics, 34 empty bands): 39 s on 4 vCPUs (Intel Xeon).", "Together these used 18 vCPU-minutes."]}}